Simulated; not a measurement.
{"formula": "BaCu2Se2", "space_group": "Pnma", "property": "point defect", "of": {"defect": "interstitial Cu"}, "method": {"name": "r²SCAN supercell at one k-point, searched from several starting structures in PBEsol, corrected for its size, and set against HSE06's band edges", "program": "VASP 6.6.1, with our DFT code for the band edges and the permittivity, and pydefect 0.10.1 for the correction"}, "notes": ["Charges from +3 to −1 were calculated, in a supercell of 60 atoms whose images lie 9.6 Å apart. There, at one mean-value k-point, away from Γ, VASP relaxed ten defect structures with PBEsol, and then, with r²SCAN, the best at each charge that the defect held. A relaxation stops, often at its first step in the second functional, once it is predicted to gain under 4 meV more in the first or 8 meV in the second, and that gain is counted. One that runs out of steps may have up to 50 meV left. The size correction (after Kumagai and Oba) uses a static permittivity of 15.8 to 17.5 by axis.", "Where Cu has a partly filled d or f shell, its levels are less sure, since r²SCAN misplaces such a shell.", "Each charge's spin was chosen at a k-point that splits degenerate levels, and in PBEsol unless another came close there, so a higher one may be the true one. Only its likeliest places were calculated, so a lower one may have been missed. Only the nearest neighbours are listed, so longer bonds may be left out.", "The remaining notes are on the crystal's structure and ground state.", "r²SCAN puts Cu's and Ag's filled d levels too high, so such a compound's gap is typically 0.6 to 1.1 eV too narrow, and can close."], "structure": {"cell": {"a": 9.576, "b": 4.198, "c": 10.783}, "sites": [["Ba", "4c", 0.2414, 0.25, 0.1772], ["Cu", "4c", 0.0555, 0.25, 0.8885], ["Cu", "4c", 0.0783, 0.25, 0.4572], ["Se", "4c", 0.341, 0.25, 0.4608], ["Se", "4c", 0.4788, 0.25, 0.8309]], "relaxed_in": "r²SCAN", "starting_structure": "a measured one from the Crystallography Open Database"}, "values": {"host_band_gap_eV": 1.69, "stable_charges": [1, 0], "transition_levels": [{"charges": "+1/0", "above_valence_band_eV": 1.58, "below_conduction_band_eV": 0.11}], "formation_energy_with_fermi_level_at_valence_band_top_eV": {"+1": 0.6, "0": 2.18, "-1": 3.87}, "formation_energy_with_fermi_level_in_mid_gap_eV": 1.45, "growth_for_these_energies": {"favours_the_defect": "most", "chemical_potentials_from_elements_at_0_K_eV": {"Cu": 0.0}, "in_equilibrium_with": ["elemental Cu"]}, "unpaired_electrons": {"+1": 0, "0": 1}}, "ground_state": {"method": "r²SCAN", "program": "our DFT code", "energy_above_hull_meV_per_atom": 1, "magnetic_order": "none"}, "notes_on_the_results": {"notes": ["Aligned by the mean electrostatic potential, HSE06's valence-band top lies 0.58 eV below r²SCAN's, and its conduction-band bottom 0.12 eV above r²SCAN's, whose gap is 0.98 eV with the supercell's settings. Unless it is said below, a deep level stays put while those edges move, so its depth changes by that edge's shift.", "No negative state was found to be stable in the gap (though −1 misses by under 0.01 eV).", "At a charge of +1, it has 3 Se at 2.28 to 2.50 Å and 3 Cu at 2.44 to 2.60 Å. At a charge of 0, with one unpaired electron, it has 3 Se at 2.31 to 2.55 Å and 4 Cu at 2.50 to 2.63 Å.", "At a charge of −1 it or the atoms near it can rearrange, but the best such structure that was found misses being stable by 0.00 eV where it comes nearest: it has 3 Se at 2.35 to 2.65 Å and 4 Cu at 2.44 to 2.58 Å.", "The remaining notes are on the crystal's structure and ground state.", "An estimate puts this formula's other structure higher. It rests on a stored DFT result in our DFT code's r²SCAN+D3, shifted by a fit to the scale of our DFT code's r²SCAN. Only the shift depends on a structure that a learned potential relaxed."], "on_the_method": {"known_error": "This sort of defect wasn't checked systematically, but donors' levels deeper than 0.1 eV were 0.4 eV from measured ones on average, and anion vacancies' 0.6 eV; formation energies were 0.5 eV off for Schottky and Frenkel pairs, nearly all in halides, and a like calculation of neutral oxygen vacancies was 0.8 eV off."}}, "run_times": {"this_property": ["Our DFT code, r²SCAN single point (20 atoms, 24 k-points): 17 s on 4 vCPUs (AMD EPYC).", "Our DFT code, HSE06 single point (20 atoms, 63 k-points): 2.5 min on 32 vCPUs (AMD EPYC).", "Our DFT code, r²SCAN single point with band energies (20 atoms, 63 k-points, bands at 4 k-points): 33 s on 4 vCPUs (AMD EPYC).", "Our DFT code, r²SCAN DFPT Γ-point phonons, permittivity and Born charges with their ground state (20 atoms, 60 k-points, 220-point k-mesh for the density and further k-points of its own for the field's response): 11 min on 16 vCPUs (AMD EPYC).", "pydefect, finite-size charge corrections, 10 runs: 2 to 3 s each on 4 vCPUs, summing to 24 s.", "Its runs, timed or not, include those on the perfect crystal, and any on an element, but not those behind its hull of competing phases."]}}